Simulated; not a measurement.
{"film": "amorphous In–Ga–Zn oxide (In:Ga:Zn = 1:2:1)", "defect": "one H in an oxygen vacancy", "method": "Plane-wave PAW DFT in VASP 6.6.1, with the potentials In_d, Ga_d_GW, Zn, O and H, at 450 eV, in a periodic amorphous cell of about 72 metal atoms, made self-consistent at the one k-point (¼, ¼, ¼). Each run begins with a rough one in PBEsol, which in a charged cell gives a BRMIX warning, as it starts from neutral atoms. Every run is a single point at a structure that r²SCAN relaxed in our DFT code, in a cell that a learned potential had quenched. A defect's structure is a minimum from a search about one site. It needn't be the lowest there, nor its charge the stable one. The cell has one defect for about 100 O, and a uniform background cancels any charge. Its O are matched to the perfect film's by the least movement, which also names any vacant site, and a distance from the defect is from the nearest of that site and its H. r²SCAN and LAK are meta-GGAs, and HSE06 is a screened hybrid. A quadrupole coupling, as NMR sees it, is C_Q = eQV_zz/h, where V_zz is the largest principal value in size of the electric field gradient at the nucleus, with the atoms at rest and no spin. η is that tensor's asymmetry, from 0 to 1, and near 1 the sign of C_Q means little. Q is 2.85783 for ²H, −25.58 for ¹⁷O, 772 for ¹¹⁵In, 107 for ⁷¹Ga and 122 for ⁶⁷Zn, in mb (Pyykkö, Mol. Phys. 116, 1328, 2018), the last good to 8%. The cores are frozen, so their polarisation is left out. The atoms described are any H, any hydroxyl's O, the nearest metal to any H on metal and, where electrons are trapped, the nearby metal or pair of metals whose spheres gain most s electrons in r²SCAN. Beside an H, those must also match the metals that hold the electrons in our DFT code. If that leaves no O or no metal, the most changed one is added, which is that within 4 Å whose 1s level the defect moves most, up or down. In, Ga and Zn count as bonded to O within 2.65, 2.35 and 2.5 Å, and to H within 2.45, 2.2 and 2.25, and H to O within 1.3.", "film's_making": "The film is modelled by 8 cubic, periodic and stoichiometric cells of 171 atoms, with no surface and no hydrogen of their own. A learned potential cooled each from a melt, at 10 K/ps from 1,900 to 700 K, at no pressure. r²SCAN relaxed the cells to zero pressure, though a cube keeps a shear stress of about 1 GPa, and aged them: it put a vacancy (neutral, and +2) or a proton at each O, or a hydride beside each metal atom, relaxed, undid that and relaxed again, and kept any form that was over 0.04 eV lower with no O–O or metal–metal bond. A wider search can still find lower ones. A sputtered or ALD film isn't made so, and its structure may differ.", "known_errors": "Against PySCF's r²SCAN with all electrons in 11 small molecules, the gradients at In, Ga and Zn were on average 10 to 12% too small with the usual potentials, and 2 to 4% with semicore ones, which free the next s and p shells. With either they were about 4% too small at O, and 3% too large at H. In four cells of amorphous InGaZnO₄, semicore potentials raised In's by 10%, Ga's by 9% and Zn's by 4%. No value here is corrected for that. In five defects' cells with the usual potentials, a cutoff of 600 eV or four k-points moved an element's in r²SCAN by under 1% on average. No larger cell was tried, and no second code has repeated a film.", "lab_check": "Against seven measured couplings of Zn, Ga and O in crystalline oxides and hydroxides, r²SCAN's median miss was 20%, which misses our bar of 15%, LAK's 20% and HSE06's 18%. r²SCAN's were 20 to 26% too small at three Ga, 43% at the one Zn, and up to 17% too large at three O. With semicore potentials, which we tried afterwards, its median miss was 18%. We found none at In or H, or in a film.", "series": "Quadrupole couplings: single H atoms in oxygen vacancies in amorphous In–Ga–Zn oxide (In:Ga:Zn = 1:2:1)", "cell": {"name": "cell 3, site 106, from a later search", "atoms_with_no_defect": "In18 Ga36 Zn18 O99", "side_Å": 12.83, "film's_density_g/cm³": 5.66}, "charge": "−1", "hydrogen_is": "H on metal", "metals_about_the_vacant_site_in_the_perfect_film": "InGa2Zn", "atoms_within_4_Å_of_the_defect_or_described_below,_by_their_numbers_in_this_cell,_xyz_in_Å": "the vacant site: 2.11 0.57 -0.71; H 170: 0.00 0.00 0.00; Ga 22: 3.70 0.32 -0.77; In 2: 1.35 0.23 -2.18; Zn 68: 1.00 -1.31 0.67; In 15: -1.47 1.11 -0.19; O 155: 0.23 -1.63 -1.56; O 103: 0.25 -0.49 2.30; O 122: 0.18 2.06 -1.43; Ga 25: 1.33 2.92 -0.19; O 133: 1.78 2.08 1.35; O 110: 2.94 -1.20 1.19; O 125: 4.33 1.37 0.67; O 161: -1.03 2.02 1.60; Ga 48: 0.49 1.38 2.53; O 101: -2.72 -0.28 -1.06; Ga 29: -1.53 -0.88 2.44; O 165: -1.89 -2.18 1.02; O 106: 4.73 0.80 -2.41; O 120: 2.29 1.54 -3.84; O 72: 2.38 -1.28 -3.43; O 73: 4.96 -1.12 -0.61; O 138: 2.45 3.82 -1.30; O 134: -2.97 0.04 1.61; Ga 36: -1.23 -2.03 -2.69; O 130: 0.67 -3.28 1.31; Ga 38: -3.47 -1.35 0.35; In 9: 3.56 2.52 2.36; O 140: -2.22 3.16 -0.67; In 12: 3.75 0.08 -4.25; O 107: 2.85 -3.34 -0.75; In 13: -1.04 -3.84 0.15; O 115: -0.03 0.11 -4.05; Ga 20: 4.30 -2.53 0.56", "about_this_form": ["A wider search in r²SCAN has since found a lower form at this site and charge.", "Its H is bonded as at charge +1, and metals nearby trap the two further electrons. Except in Ga-rich films with no In, such forms nearly always lie over their site's form at +1 in HSE06, even with the Fermi level at the conduction edge."], "nuclei": [{"nucleus": "²H of atom 170", "is": "an H on metal", "neighbours_(and_how_many_O_each_metal_has)": "Zn at 1.78 Å (4 O), In at 1.85 Å (5 O); nearest O at 2.27 and 2.36 Å", "C_Q_MHz": {"r²SCAN": 0.066, "LAK": 0.068, "HSE06": 0.07}, "η": {"r²SCAN": 0.19, "LAK": 0.19, "HSE06": 0.18}}, {"nucleus": "¹⁷O of atom 103", "is": "the most changed O within 4 Å", "neighbours_(and_how_many_O_each_metal_has)": "Ga at 1.83 Å (5 O), Ga at 1.89 Å (5 O), Zn at 1.98 Å (4 O)", "from_the_defect_Å": 2.36, "in_the_perfect_film": "Ga at 1.85 Å (5 O), Zn at 1.94 Å (5 O), Ga at 2.00 Å (5 O), In at 2.49 Å (6 O)", "moved_from_there_Å": 1.02, "in_the_perfect_film_in_r²SCAN": {"C_Q_MHz": 2.22, "η": 0.69}, "C_Q_MHz": {"r²SCAN": 4.54, "LAK": 4.3, "HSE06": 4.7}, "η": {"r²SCAN": 0.37, "LAK": 0.38, "HSE06": 0.37}}, {"nucleus": "⁶⁷Zn of atom 68", "is": "the nearest metal to an H on metal", "neighbours": "O at 1.98, 2.01, 2.10 and 2.38 Å; H at 1.78 Å; nearest metal Ga at 3.11 Å", "from_the_defect_Å": 1.78, "in_the_perfect_film": "O at 1.94, 1.97, 2.19, 2.25 and 2.35 Å; nearest metal Ga at 3.19 Å", "moved_from_there_Å": 0.39, "in_the_perfect_film_in_r²SCAN": {"C_Q_MHz": -18.0, "η": 0.49}, "C_Q_MHz": {"r²SCAN": -10.7, "LAK": -11.0, "HSE06": -10.7}, "η": {"r²SCAN": 0.7, "LAK": 0.68, "HSE06": 0.73}}, {"nucleus": "⁷¹Ga of atom 22", "is": "a metal with a share of the trapped electrons", "neighbours": "O at 1.89, 1.92 and 2.00 Å; nearest metal In at 2.75 Å", "from_the_defect_Å": 1.61, "in_the_perfect_film": "O at 1.84, 1.84, 1.86 and 1.90 Å; nearest metal Ga at 2.97 Å", "moved_from_there_Å": 0.27, "s_electrons_gained_in_r²SCAN": 0.1, "in_the_perfect_film_in_r²SCAN": {"C_Q_MHz": 18.7, "η": 0.57}, "C_Q_MHz": {"r²SCAN": -22.7, "LAK": -24.6, "HSE06": -23.1}, "η": {"r²SCAN": 0.85, "LAK": 0.8, "HSE06": 0.86}}, {"nucleus": "¹¹⁵In of atom 2", "is": "a metal with a share of the trapped electrons", "neighbours": "O at 2.21, 2.25, 2.30, 2.31 and 2.32 Å; nearest metal Ga at 2.75 Å", "from_the_defect_Å": 1.69, "in_the_perfect_film": "O at 2.10, 2.14, 2.17, 2.19, 2.19 and 2.22 Å; nearest metal Zn at 3.06 Å", "moved_from_there_Å": 0.47, "s_electrons_gained_in_r²SCAN": 0.08, "in_the_perfect_film_in_r²SCAN": {"C_Q_MHz": -153, "η": 0.25}, "C_Q_MHz": {"r²SCAN": -180, "LAK": -194, "HSE06": -196}, "η": {"r²SCAN": 0.35, "LAK": 0.34, "HSE06": 0.33}}], "other_atoms_within_4_Å": {"columns": "the atom (and its neighbours), its distance from the defect in Å, C_Q in MHz in the perfect film in r²SCAN, the same here in r²SCAN, LAK and HSE06, and η here in r²SCAN", "rows": ["In 15 (5 O and 1 H, was 6 O) 1.85 -406 285 285 300 0.74", "O 155 (In2GaZn) 2.27 -3.96 -3.60 -3.56 -3.59 0.69", "O 122 (In3Ga) 2.51 1.58 3.19 3.05 3.24 0.30", "Ga 25 (4 O, was 5 O) 2.54 -25.4 -22.7 -22.7 -23.3 0.32", "O 133 (InGa2) 2.58 6.64 5.59 5.28 5.78 0.46", "O 110 (Ga2Zn) 2.73 5.34 5.23 5.05 5.34 0.42", "O 125 (InGa2) 2.74 4.75 4.92 4.50 5.19 0.58", "O 161 (InGaZn) 2.78 3.58 4.16 3.91 4.31 0.48", "Ga 48 (5 O) 2.92 -10.0 11.1 11.2 11.5 0.71", "O 101 (InGaZn) 2.93 4.05 4.11 3.79 4.32 0.31", "Ga 29 (5 O) 3.01 12.5 -12.9 -13.0 -13.4 0.14", "O 165 (InGa2, was In2Ga2) 3.07 3.27 4.20 3.96 4.35 0.53", "O 106 (In2Ga) 3.13 4.81 3.93 3.68 4.14 0.48", "O 120 (In4) 3.28 1.96 -1.78 -1.62 -1.92 0.77", "O 72 (In3Zn) 3.30 -2.94 -3.30 -3.10 -3.55 0.11", "O 73 (Ga3) 3.31 5.41 5.31 4.94 5.57 0.85", "O 138 (In2Ga) 3.32 4.24 4.21 3.90 4.43 0.45", "O 134 (InGa3) 3.38 3.06 3.95 3.77 4.06 0.57", "Ga 36 (4 O) 3.58 22.3 23.7 23.7 24.4 0.35", "O 130 (InGaZn2) 3.60 1.60 1.47 1.42 1.47 0.72", "Ga 38 (5 O) 3.74 22.7 22.9 23.0 23.6 0.40", "In 9 (6 O, was 5 O) 3.92 288 300 297 316 0.54", "O 140 (In3Zn) 3.93 -2.71 -2.22 -2.01 -2.40 0.62", "In 12 (5 O) 3.93 -300 -270 -265 -285 0.22", "O 107 (In2Ga2) 3.97 2.00 -2.58 -2.54 2.68 0.99", "In 13 (6 O) 3.98 268 285 283 297 0.93", "O 115 (In2Zn2) 3.99 1.83 -1.62 -1.52 -1.78 0.78", "Ga 20 (6 O) 3.99 17.1 20.0 20.2 20.6 0.42"]}, "run_times": ["r²SCAN ground state, with core levels and field gradients, in VASP, 2 runs (171 atoms): 721 to 829 s each on 16 vCPUs (AMD EPYC, Intel Xeon).", "LAK ground state, with core levels and field gradients, in VASP (171 atoms): 777 s on 16 vCPUs (AMD EPYC).", "HSE06 ground state, with core levels and field gradients, in VASP (171 atoms): 4,236 s on 16 vCPUs (AMD EPYC)."]}